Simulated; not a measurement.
{"material": "amorphous Ta₃₉Si₃₇Hf₂₄ oxide", "family": "amorphous high-κ oxides", "design": {"base": "Ta", "second": "Si", "second_percent": 37, "third": "Hf", "third_percent": 24, "fourth": null, "fourth_percent": 0, "nitrogen": 0}, "nominal_atomic_percent": {"Hf": 7.51, "O": 68.7, "Si": 11.58, "Ta": 12.21}, "method": "One cell of this glass, which learned potentials quenched from the melt and DFT then relaxed. One cell's values scatter about the glass's. Springs kept the hot anions from pairing. So fast a quench leaves more disorder than a real glass has, and the composition may really crystallise or unmix. VASP then calculated the cells in r²SCAN+rVV10 at one k-point, without spin. A cell counts as relaxed if no force is over 0.15 eV/Å. A learned potential proposes how the ions follow a strain or a field, and directions in which it slides are pinned. That can leave one cell's modulus a fifth too high. The moduli are Voigt's averages, an upper bound. Neighbours are counted within 1.32 times the cation's usual distance to its three nearest anions, and their means are over the cations. The mean bond length averages each kind of bond's median. The formation energy is from the elements' crystals and molecules, whose runs had their own cutoff and k-meshes, with no correction. The electrons' responses are plain r²SCAN's. The spectrum is of independent electrons on a finer mesh, with the empty bands raised by HSE06's shift. Tauc's line is fitted where α is 30,000 to 200,000 per cm, and no gap is given where it ends well below the cells' lowest transitions. The index is at 633 nm, from ε∞ in a finite field, with that spectrum's dispersion.", "check_against_measurements": {"summary": "Against measurements on dense films and bulk glasses of oxides and oxynitrides, this method's mean error, and its root-mean-square error in a change, were: density 1% low and 5% (45 cases); Young's modulus 18% low and 21% (29 cases); index 1% high and 3% (34 cases); dielectric constant κ 3% low and 37% (76 cases); Tauc gap 13% low and 23% (31 cases, and 1 with no value). Over amorphous materials of all sorts, they were 1% high and 2% for 50 bond lengths, and 1% high and 13% for 53 coordination numbers. No formation energy or thermal conductivity was compared.", "properties": {"density": {"bar": "met", "least_change_taken_as_resolved": "12%"}, "Young's modulus": {"bar": "missed, with an error in a change of 21% (23% among films), against a bar of 11% and 64% for predicting no change", "least_change_taken_as_resolved": "26%"}, "refractive index": {"bar": "missed, with an error in a change of 4.1% among films, against a bar of 3.5% and 19% for predicting no change", "least_change_taken_as_resolved": "7%"}, "dielectric constant κ": {"bar": "missed, with an error in a change of 37% (45% among films), against a bar of 15% and 90% for predicting no change", "least_change_taken_as_resolved": "57%"}, "Tauc gap": {"bar": "missed, with an error in a change of 23%, against a bar of 9% and 39% for predicting no change", "least_change_taken_as_resolved": "26%"}, "mean bond length": {"bar": "missed, with an error in a change of 2.7% among films, against a bar of 2% and 22% for predicting no change", "least_change_taken_as_resolved": "4%"}, "mean coordination number": {"bar": "missed, with an error in a change of 13% (15% among films), against a bar of 10% and 69% for predicting no change", "least_change_taken_as_resolved": "17%"}}}, "atoms_in_the_cell": {"Hf": 7, "O": 66, "Si": 11, "Ta": 12}, "density_g_per_cm3": 5.954, "youngs_modulus_gpa": 79.642, "mean_coordination": 5.033, "mean_bond_length_angstrom": 1.902, "formation_energy_ev_per_atom": -3.134, "bulk_modulus_gpa": 52.432, "shear_modulus_gpa": 31.938, "failures": [], "structure_from_the_learned_potential": {"cubic_cell_side_angstrom": 11.038, "positions_angstrom": {"Hf": [[4.52, 0.441, 3.352], [9.383, 10.244, 8.649], [0.992, 1.208, 7.806], [2.894, 6.169, 8.108], [4.229, 3.559, 2.694], [7.102, 5.971, 1.974], [5.609, 7.889, 10.856]], "O": [[2.638, 10.643, 3.88], [5.666, 4.23, 6.087], [5.181, 7.236, 1.773], [0.239, 10.671, 3.85], [10.173, 7.868, 0.756], [1.146, 3.216, 4.858], [1.482, 8.426, 10.538], [3.275, 8.122, 3.552], [10.712, 5.051, 3.273], [2.848, 1.929, 3.176], [4.115, 9.312, 10.707], [2.828, 0.934, 8.239], [9.258, 3.161, 6.468], [7.858, 9.675, 4.775], [4.723, 1.462, 9.769], [8.731, 3.355, 3.854], [2.496, 5.114, 6.464], [10.104, 8.202, 8.306], [5.876, 8.095, 4.081], [8.897, 2.016, 1.41], [6.422, 8.519, 9.2], [8.988, 9.865, 10.54], [6.046, 3.182, 0.042], [7.624, 10.462, 7.911], [1.08, 6.892, 4.301], [7.131, 2.075, 5.688], [0.612, 10.384, 8.676], [3.047, 4.826, 3.664], [9.844, 1.178, 8.432], [0.958, 6.889, 7.598], [1.157, 8.893, 2.036], [4.961, 1.9, 7.087], [6.756, 0.819, 2.994], [0.477, 3.063, 8.362], [0.121, 3.819, 0.67], [5.092, 4.283, 8.741], [8.436, 6.583, 3.344], [5.321, 10.564, 4.945], [9.774, 5.09, 8.603], [2.709, 8.465, 8.358], [1.327, 6.419, 1.078], [4.901, 2.383, 4.388], [7.514, 8.017, 0.846], [1.121, 0.986, 5.934], [1.561, 9.078, 5.898], [7.147, 5.372, 8.06], [8.981, 7.051, 5.996], [4.694, 6.401, 7.314], [3.157, 4.018, 0.992], [1.991, 5.024, 9.506], [3.807, 6.963, 10.018], [5.875, 4.629, 2.65], [8.177, 3.225, 9.484], [0.042, 2.15, 2.807], [4.664, 1.674, 1.541], [6.485, 5.917, 10.88], [10.211, 9.933, 6.6], [10.781, 5.434, 5.882], [6.224, 8.707, 6.594], [8.551, 4.723, 1.372], [9.347, 1.025, 4.893], [10.37, 8.482, 4.106], [6.659, 0.561, 0.184], [4.878, 9.809, 2.294], [8.858, 9.951, 2.028], [4.998, 10.491, 8.099]], "Si": [[5.673, 5.153, 7.403], [0.747, 7.917, 0.86], [8.89, 8.867, 0.781], [5.628, 2.622, 5.806], [4.42, 0.941, 8.274], [5.448, 1.672, 0.129], [6.29, 9.541, 7.965], [4.757, 8.322, 2.917], [8.589, 2.429, 5.143], [6.293, 9.296, 5.097], [3.018, 8.418, 9.994]], "Ta": [[9.652, 10.185, 4.85], [0.918, 8.864, 7.581], [1.259, 1.419, 4.028], [6.685, 4.402, 9.795], [10.006, 6.596, 4.338], [10.082, 6.431, 7.391], [1.619, 5.01, 4.833], [9.843, 3.599, 2.232], [1.661, 4.762, 0.266], [9.646, 3.128, 8.273], [7.862, 0.532, 1.635], [1.599, 8.983, 3.884]]}}, "structure_relaxed_by_dft": {"cubic_cell_side_angstrom": 11.01, "positions_angstrom": {"Hf": [[4.497, 0.45, 3.33], [9.34, 10.232, 8.678], [0.992, 1.164, 7.807], [2.863, 6.199, 8.053], [4.217, 3.561, 2.672], [7.067, 5.966, 1.945], [5.573, 7.903, 10.838]], "O": [[2.625, 10.615, 3.857], [5.755, 4.204, 6.102], [5.147, 7.21, 1.765], [0.247, 10.627, 3.837], [10.133, 7.857, 0.714], [1.122, 3.176, 4.886], [1.461, 8.416, 10.475], [3.254, 8.077, 3.553], [10.697, 4.983, 3.303], [2.839, 1.933, 3.175], [4.09, 9.333, 10.642], [2.814, 0.89, 8.283], [9.225, 3.176, 6.445], [7.816, 9.669, 4.805], [4.724, 1.554, 9.735], [8.674, 3.332, 3.815], [2.466, 5.174, 6.405], [9.97, 8.196, 8.318], [5.858, 8.077, 4.07], [8.895, 1.99, 1.384], [6.45, 8.503, 9.196], [8.926, 9.946, 10.609], [6.1, 3.2, 0.099], [7.611, 10.452, 7.883], [1.04, 6.855, 4.227], [7.119, 2.005, 5.666], [0.574, 10.325, 8.691], [2.992, 4.799, 3.623], [9.835, 1.162, 8.38], [0.846, 6.879, 7.617], [1.148, 8.86, 2.008], [4.897, 1.892, 7.037], [6.758, 0.787, 2.943], [0.529, 3.027, 8.345], [0.12, 3.799, 0.65], [5.275, 4.195, 8.746], [8.445, 6.573, 3.273], [5.288, 10.549, 4.923], [9.819, 5.055, 8.656], [2.666, 8.446, 8.292], [1.303, 6.385, 1.026], [4.911, 2.394, 4.354], [7.472, 8.047, 0.877], [1.158, 0.932, 5.934], [1.538, 8.988, 5.861], [7.256, 5.424, 8.059], [8.899, 7.05, 5.949], [4.714, 6.322, 7.364], [3.171, 4.019, 0.96], [2.005, 5.013, 9.427], [3.786, 6.973, 9.976], [5.854, 4.644, 2.664], [8.227, 3.143, 9.491], [0.039, 2.153, 2.804], [4.656, 1.686, 1.536], [6.464, 5.952, 10.864], [10.187, 9.902, 6.587], [10.704, 5.441, 5.899], [6.17, 8.683, 6.594], [8.503, 4.7, 1.299], [9.378, 1.04, 4.885], [10.35, 8.468, 4.108], [6.625, 0.552, 0.156], [4.849, 9.778, 2.274], [8.88, 9.91, 2.116], [5.004, 10.488, 8.124]], "Si": [[5.769, 5.128, 7.426], [0.739, 7.891, 0.824], [8.867, 8.866, 0.832], [5.632, 2.605, 5.787], [4.406, 0.96, 8.268], [5.455, 1.702, 0.128], [6.281, 9.524, 7.963], [4.729, 8.294, 2.911], [8.568, 2.421, 5.126], [6.254, 9.277, 5.098], [2.998, 8.43, 9.927]], "Ta": [[9.611, 10.161, 4.825], [0.833, 8.831, 7.538], [1.255, 1.397, 4.031], [6.811, 4.396, 9.839], [9.966, 6.578, 4.334], [9.928, 6.417, 7.41], [1.562, 4.981, 4.791], [9.808, 3.577, 2.199], [1.667, 4.733, 0.217], [9.668, 3.126, 8.247], [7.866, 0.494, 1.584], [1.576, 8.948, 3.867]]}}, "run_times": ["melt and quench on the learned potential PET-MAD-S 1.6 (with VASP's single points, to correct its pressure), 6 runs (96 to 102 atoms): 4,636 to 10,394 s each on 4 vCPUs (AMD EPYC, Intel Xeon).", "r²SCAN+rVV10 relaxation in VASP, 6 runs (96 to 102 atoms): 417 to 991 s each on 16 vCPUs (AMD EPYC).", "r²SCAN response to a field in VASP, 4 runs (96 to 102 atoms): 2,061 to 3,485 s each on 16 vCPUs (AMD EPYC).", "r²SCAN+rVV10 force constants in VASP, 4 runs (96 to 102 atoms): 797 to 1,098 s each on 16 vCPUs (AMD EPYC).", "r²SCAN+rVV10 elastic constants in VASP, 5 runs (96 to 102 atoms): 786 to 1,699 s each on 16 vCPUs (AMD EPYC, Intel Xeon).", "HSE06 levels in VASP, 4 runs (96 to 102 atoms): 161 to 320 s each on 16 vCPUs (AMD EPYC, Intel Xeon).", "r²SCAN optical spectrum in VASP, 4 runs (96 to 102 atoms): 556 to 878 s each on 16 vCPUs (AMD EPYC).", "r²SCAN response to a field in VASP (again, by damped steps, as the Born charges had missed their sum rule), 2 runs (96 atoms): 3,927 to 5,297 s each on 16 vCPUs (AMD EPYC).", "r²SCAN+rVV10 elastic constants in VASP, with no result: 1,281 s on 16 vCPUs (Intel Xeon)."]}